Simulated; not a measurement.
{"formula": "Hf3SiO8", "space_group": "I-42m", "property": "Seebeck coefficient against doping and temperature", "of": {"carriers": "holes"}, "method": {"name": "Boltzmann equation at a constant relaxation time, on HSE06's bands with spin–orbit coupling, as our own script fitted them to its levels and r²SCAN's", "program": "The DFT code and BoltzTraP2 26.3.1"}, "notes": ["BoltzTraP2 interpolated the bands from 136 k-points that symmetry leaves distinct, and misses further points near the edges by about 1 meV.", "Each mass is that of one parabolic band with as many holes and the same conductivity or Seebeck coefficient.", "The values without an axis are for grains of all orientations side by side.", "While one sign of carrier conducts, the coefficient depends on how the relaxation time changes with energy, and not on its length. The second set of values has scattering in proportion to the density of states, which in doped crystals missed measurements by more, nearly always falling short, and sometimes had the wrong sign.", "Doping only moves the Fermi level in the static crystal's bands, which is crude at 10²¹ per cm³. Phonon drag and polarons are left out, and whether the crystal can be so doped or so heated isn't calculated.", "The remaining notes are on the crystal's structure and ground state.", "The gap in r²SCAN is typically 20 to 30% too narrow, by our tests."], "caution": "Some of these results are doubtful; see the notes after them.", "structure": {"cell": {"a": 4.934, "c": 10.405}, "sites": [["Hf", "2a", 0, 0, 0], ["Hf", "4d", 0, 0.5, 0.25], ["Si", "2b", 0, 0, 0.5], ["O", "8i", 0.19, 0.19, 0.1614], ["O", "8i", 0.2026, 0.2026, 0.4162]], "relaxed_in": "r²SCAN", "starting_structure": "an ordered model of a disordered alloy, made by putting other elements into a structure from the Materials Project or the Crystallography Open Database and relaxing it with the learned potential PET-OMat"}, "values": {"net_doping_per_cm3": [1e+18, 1e+19, 1e+20, 1e+21], "seebeck_coefficient_microvolt_per_K": {"300 K": [705, 507, 315, 160], "600 K": [816, 618, 421, 230], "900 K": [854, 655, 457, 260]}, "seebeck_coefficient_with_scattering_by_density_of_states_microvolt_per_K": {"300 K": [611, 413, 221, 72], "600 K": [736, 538, 342, 166], "900 K": [804, 606, 409, 220]}, "seebeck_coefficient_by_axis_microvolt_per_K": {"a": {"300 K": [702, 504, 312, 158], "600 K": [817, 619, 422, 232], "900 K": [857, 658, 460, 264]}, "c": {"300 K": [713, 515, 323, 164], "600 K": [814, 616, 418, 226], "900 K": [847, 648, 450, 252]}}, "conductivity_over_relaxation_time_1e18_per_ohm_m_s": {"300 K": [0.011, 0.11, 1.0, 9.5], "600 K": [0.0087, 0.087, 0.87, 8.3], "900 K": [0.0074, 0.074, 0.74, 7.2]}, "conductivity_over_relaxation_time_by_axis_1e18_per_ohm_m_s": {"a": {"300 K": [0.011, 0.11, 1.1, 9.7], "600 K": [0.0089, 0.089, 0.89, 8.5], "900 K": [0.0077, 0.077, 0.77, 7.4]}, "c": {"300 K": [0.0097, 0.097, 0.97, 9.3], "600 K": [0.0083, 0.083, 0.82, 7.9], "900 K": [0.0069, 0.069, 0.68, 6.6]}}, "fermi_level_below_the_valence_band_top_eV": {"300 K": [-0.14, -0.08, -0.02, 0.06], "600 K": [-0.35, -0.23, -0.11, 0.02], "900 K": [-0.59, -0.41, -0.23, -0.04]}, "conductivity_mass_in_electron_masses": {"300 K": [2.7, 2.7, 2.7, 3.0], "600 K": [3.2, 3.2, 3.3, 3.4], "900 K": [3.8, 3.8, 3.8, 3.9]}, "seebeck_mass_in_electron_masses": {"300 K": [5.2, 5.2, 5.3, 6.7], "600 K": [6.1, 6.1, 6.1, 6.2], "900 K": [5.4, 5.4, 5.4, 5.3]}, "highest_power_factor_over_relaxation_time_1e10_W_per_m_K2_s": {"300 K": 24, "600 K": 44, "900 K": 48}, "doping_at_that_power_factor_per_cm3": {"300 K": 1e+21, "600 K": 1e+21, "900 K": 1e+21}, "seebeck_coefficient_at_that_power_factor_microvolt_per_K": {"300 K": 160, "600 K": 230, "900 K": 260}, "gap_of_these_bands_eV": 6.31}, "ground_state": {"method": "r²SCAN", "program": "dft", "energy_above_hull_meV_per_atom": 58, "magnetic_order": "none"}, "notes_on_the_results": {"notes": ["The bands are r²SCAN's, corrected by a fit to HSE06's own levels at 38 k-points. Near the edges the fit misses a point that is left out of it by about 3 meV, on average.", "The bands have a gap of 6.31 eV, against a gap of 5.14 eV in r²SCAN with spin–orbit coupling.", "Within 0.3 eV of their top, the valence bands have maxima at the zone-boundary point k = (0, 0, 1) (one valley, shared by 2 bands) and at a point near k = (0.26, 0, 0) (4 valleys, with one spin, 0.10 eV lower). Here k is in the reciprocal axes of the conventional cell. Valleys with a barrier of under 15 meV between them count as one. Where the coupling parts the spins, a valley that is named for a point may lie beside it.", "The highest power factor is sought among the dopings of 10¹⁷ to 10²¹ per cm³ that give the coefficient the carriers' own sign, and leave the Fermi level within 0.5 eV of the gap. At 300, 600 and 900 K it is still rising at one of those limits."], "on_the_method": {"known_error": "In our only tests with gaps over 1 eV in r²SCAN, on three oxides and TiCoSb, whose gaps reach 2.2 eV, it fell short of all 14 measured coefficients, typically by a third."}}, "run_times": {"this_property": ["r²SCAN+SOC single point with band energies, 3 runs (12 atoms, 75 k-points): from 14 s (bands at 38 k-points) to 22 s (bands at 69 k-points) on 16 vCPUs (AMD EPYC), summing to 56 s.", "r²SCAN+SOC single point with band energies, 2 runs (12 atoms, 75 k-points): 14 s (bands at 4 k-points) and 18 s (bands at 8 k-points) on 4 vCPUs (AMD EPYC).", "Gaussian-process model of a hybrid's correction to the bands, 3 runs: 2 to 3 s each on 4 vCPUs (AMD EPYC), summing to 7 s.", "HSE06+SOC single point with band energies, 2 runs (12 atoms, 32 k-points, light settings): 1.8 min (bands at 12 k-points) and 1.9 min (bands at 18 k-points) on 16 vCPUs (AMD EPYC).", "BoltzTraP2, band interpolation and Boltzmann transport (12 atoms, 18 bands, 136 irreducible k-points): 13 s on 4 vCPUs (AMD EPYC).", "BoltzTraP2, band interpolation and search for valleys (12 atoms, 18 bands, 136 irreducible k-points): 3 s on 4 vCPUs (AMD EPYC).", "Together these used 79 vCPU-minutes."]}}